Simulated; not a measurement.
{"formula": "Pd5GaSi", "space_group": "P4/mmm", "property": "optical response and colour of a metal", "method": {"name": "r²SCAN", "program": "dft", "known_error": "In our tests on 21 metals, its reflectance near 633 nm missed the measured one by 4 percentage points in the median, but by 19 to 28 in copper, TiN and AuAl₂, and in an earlier test by 38 in VN."}, "notes": ["The spectrum is that of independent particles, without local fields or spin–orbit coupling. The free electrons' damping isn't calculated, but taken as 0.1 eV. The transitions between bands are smeared by 0.1 eV, and their lifetimes, which would smooth peaks and dips, are left out.", "A reflectance is a flat surface's at normal incidence, and the colour is that of its mirror reflection in daylight. They and ε are means over polarisations. The film is free-standing and has that mean ε, and the sunlight is AM1.5G. The sphere is far smaller than the wavelength, and a value for a range is a mean over photon energy.", "The lowest plasmon is taken as the first energy at which ε₁ rises through zero with an ε₂ under 2, or under 5 if that zero is sharp."], "values": {"unscreened_plasma_energy_of_free_electrons_eV": 5.21, "least_unscreened_plasma_energy_over_polarisations_eV": 5.03, "polarisation_of_plasmon_and_onset": "none, as they are those of the mean ε", "lowest_plasmon_eV": null, "interband_onset_eV": null, "reflectance_percent": {"450 nm": 60, "550 nm": 64, "633 nm": 62, "650 nm": 61}, "permittivity_at_633_nm": {"ε1": -3.0, "ε2": 29}, "interband_ε2": {"0.5 eV": 17, "0.75 eV": 22, "1 eV": 31, "1.25 eV": 32, "1.5 eV": 25, "2 eV": 28, "3 eV": 10, "5 eV": 5.1}, "plasmonic_quality_−ε1/ε2_at_633_nm": 0.1, "colour_CIELAB": {"L*": 84, "a*": -2, "b*": 3, "C*": 4}, "sunlight_absorbed_by_an_opaque_piece_percent": 38, "daylight_through_a_10_nm_film_percent": 18, "width_of_hyperbolic_range_eV": 0.0, "absorption_of_a_small_sphere_in_water_um2_per_um3": {"400 to 700 nm": 16, "700 to 1350 nm": 4.7}, "mean_interband_ε2_from_800_to_2500_nm": 27}, "structure": {"cell": {"a": 3.936, "c": 6.736}, "sites": [["Pd", "1a", 0, 0, 0], ["Pd", "4i", 0, 0.5, 0.2878], ["Ga", "1c", 0.5, 0.5, 0], ["Si", "1b", 0, 0, 0.5]], "relaxed_in": "r²SCAN", "starting_structure": "a calculated one from the Alexandria database"}, "ground_state": {"method": "r²SCAN", "program": "dft", "energy_above_hull_meV_per_atom": 35, "magnetic_order": "none"}, "notes_on_the_results": {"notes": ["The free electrons' plasma energy is 5.21 eV (5.0 across c and 5.5 along c). The mean ε₁ first rises through zero at 0.92 eV, but with an ε₂ of 31 that is too damped to count as a plasmon. The mean ε has no plasmon up to 24 eV.", "Up to 8 eV, the mean ε₂ of the transitions between bands has a local peak of 37 at 1.1 eV. It is already over 1 at 0.3 eV, the lowest energy that is looked at, so no onset is given.", "At 633 nm, by axis, ε is 0.30 + 32i across c and −9.7 + 24i along c. Depending on the polarisation, it reflects 61% across c and 65% along c, a contrast of 4 points.", "The absorption of a small sphere of it in water has no strong, clear peak between 0.5 and 5 eV, but rises to 83 μm² per μm³ by 5 eV. The sphere's plasmon needs ε₁ near −3.5 and a small ε₂.", "From 1.30 eV to 1.96 eV, ε₁ is negative for one polarisation and positive for another, and that is the widest of several such stretches. But to count as hyperbolic it has to be larger in size than ε₂ in both, and no such range is 0.05 eV wide. Within that stretch it comes nearest at 1.52 eV, where ε is 5.5 + 27i across c and −6.4 + 24i along c."]}, "run_times": {"this_property": ["r²SCAN single point with independent-particle optics (7 atoms, 576 k-points, 113 bands, k·p interpolation between the k-points): 90 s on 4 vCPUs (AMD EPYC)."]}}